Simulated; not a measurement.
{"formula": "RhCu", "space_group": "Pmmn", "property": "electric field gradients and quadrupole couplings", "method": {"name": "r²SCAN", "program": "dft", "known_error": "In our tests on 74 crystals, 83 quadrupole couplings of various elements lay typically 10% from the measured ones, and within 25% four times in five, though small ones can be far off."}, "notes": ["The gradients are for atoms at rest. Vzz is the tensor's principal value of largest size. A coupling is the size of eQVzz/h, for the isotope's tabulated quadrupole moment Q (Stone, IAEA, INDC(NDS)-0833, 2021)."], "caution": "Some of these results are doubtful; see the notes after them.", "values": {"sites": {"Rh": {"Vzz_1e21_V_per_m2": -4.8, "asymmetry": 0.44}, "Cu": {"Vzz_1e21_V_per_m2": -1.22, "asymmetry": 0.62, "Vzz_axis": "along c", "isotope": "63Cu", "quadrupole_coupling_size_MHz": 6.5, "highest_NQR_line_MHz": 3.45}}}, "structure": {"origin_choice": 2, "cell": {"a": 2.647, "b": 4.311, "c": 4.497}, "sites": [["Rh", "2a", 0.25, 0.25, 0.0755], ["Cu", "2b", 0.25, 0.75, 0.4271]], "relaxed_in": "r²SCAN", "starting_structure": "a calculated one from the Alexandria database"}, "ground_state": {"method": "r²SCAN", "program": "dft", "energy_above_hull_meV_per_atom": 62, "magnetic_order": "none"}, "notes_on_the_results": {"notes": ["By Löwdin's projections, Cu's d orbitals hold 9.74 electrons, and dxy + dx²−y² − (dxz + dyz)/2 − dz² is +0.04, with z along the axis of Vzz. These counts move charge from anions to cations, so they compare only between sites with like neighbours, and to about 0.03 electron. A positive imbalance makes Vzz more positive, but uneven p orbitals, which aren't counted, often outweigh it.", "At Rh, a coarser mesh of k-points may change the gradient by up to a quarter, or by 0.04 × 10²¹ V/m² where it is small.", "The remaining notes are on the crystal's structure and ground state.", "Another structure of this formula, one from Alexandria in space group P4/nmm, lies 27 meV per atom below the crystal."]}, "run_times": {"this_property": ["r²SCAN single point with electric field gradients, 2 runs (4 atoms): 16 s (7,436 k-points) and 25 s (19,380 k-points) on 16 vCPUs (Intel Xeon).", "r²SCAN single point (4 atoms, 3,960 k-points): 30 s on 4 vCPUs (Intel Xeon).", "Together these used 13 vCPU-minutes."]}}